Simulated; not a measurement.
{"formula": "KFe2Br8", "space_group": "C2/m", "property": "Bader charges", "method": {"name": "r²SCAN+U+rVV10 (U = 2.5 eV on Fe), with Bader's analysis of the density", "program": "our DFT code", "known_error": "In our tests on over 100 crystals, our DFT code's and VASP's mean charges of an element differed by 0.01 e in the median, and by about 0.3 e at most, in perchlorates, where our DFT code's match a calculation with all the electrons."}, "notes": ["Sites are numbered by element in the order of the structure's list, and are given only where an element's atoms differ by 0.05 e or more.", "A Bader charge is not an oxidation state: in a salt it's usually smaller, and in an alloy it also counts how the atoms share the space.", "Our own script averages the atoms' charges, and gives any maximum of the density on a bond between two like atoms of a non-metal or metalloid to those atoms.", "The remaining notes are on the crystal's structure and ground state.", "In our tests on five chlorides and bromides, the gap in r²SCAN with a U was up to 1.5 eV too narrow.", "r²SCAN+U+rVV10 can choose the wrong magnetic order, or give one to a crystal that really has none."], "caution": "The crystal's structure or ground state is in some doubt; see the notes after the results.", "structure": {"cell": {"a": 11.984, "b": 10.925, "c": 6.243, "beta": 100.68}, "sites": [["K", "2a", 0, 0, 0], ["Fe", "4i", 0.2403, 0, 0.6358], ["Br", "4i", 0.2581, 0, 0.2707], ["Br", "4i", 0.4394, 0, 0.782], ["Br", "8j", 0.1467, 0.1751, 0.7223]], "relaxed_in": "r²SCAN+U+rVV10 (U = 2.5 eV on Fe)", "starting_structure": "a calculated one from the Alexandria database"}, "values": {"mean_charges_e": {"K": 0.86, "Fe": 1.39, "Br": -0.46}, "charges_of_unlike_sites_e": {"Br1": -0.49, "Br2": -0.27, "Br3": -0.53}, "mean_basin_volumes_Å3": {"K": 22.4, "Fe": 12.3, "Br": 40.9}}, "ground_state": {"method": "r²SCAN+U+rVV10", "program": "our DFT code", "energy_above_hull_meV_per_atom": 115, "magnetic_order": "antiferromagnetic"}, "notes_on_the_results": {"notes": ["The basins leave out 7% of the cell, where the density is under 0.001 electrons per bohr³.", "The remaining notes are on the crystal's structure and ground state.", "The crystal's relaxation moved far from the starting structure."]}, "run_times": {"this_property": ["Our DFT code, r²SCAN+U+rVV10 single point with Bader charges (22 atoms, 48 k-points, spin-polarised): 43 s on 16 vCPUs (AMD EPYC)."]}}